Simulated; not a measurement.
{"formula": "Li5RhO5", "space_group": "C2/m", "property": "band gap", "method": {"name": "HSE06, without phonons or spin–orbit coupling", "program": "dft", "known_error": "In our tests HSE06 left no gap in two magnets that are measured to have one of about 1 eV or more."}, "notes": ["The calculation keeps the crystal's symmetry, so it could miss a gap that needs orbitals or charges to order, or atoms to pair.", "Spin–orbit coupling, which is left out, can open a gap in a partly filled 4d or 5d shell.", "The remaining notes are on the crystal's structure and ground state.", "Without a U, r²SCAN can turn an insulating oxide or halide with moments into a metal.", "r²SCAN can give a metal moments that are too large, or that the real one lacks, and can choose the wrong order."], "caution": "The crystal's structure or ground state is in some doubt; see the notes after the results.", "values": {"band_gap_eV": 0.0}, "structure": {"cell": {"a": 9.56, "b": 3.879, "c": 5.731, "beta": 108.55}, "sites": [["Li", "2a", 0, 0, 0], ["Li", "4i", 0.294, 0, 0.1608], ["Li", "4i", 0.3094, 0, 0.6383], ["Rh", "2c", 0, 0, 0.5], ["O", "2d", 0, 0.5, 0.5], ["O", "4i", 0.1466, 0, 0.325], ["O", "4i", 0.1551, 0, 0.8195]], "relaxed_in": "r²SCAN", "starting_structure": "a calculated one from the Alexandria database"}, "ground_state": {"method": "r²SCAN", "program": "dft", "energy_above_hull_meV_per_atom": 36, "band_gap_eV": 0.0, "magnetic_order": "antiferromagnetic"}, "notes_on_the_results": {"notes": ["The remaining notes are on the crystal's structure and ground state.", "The ground state leaves out spin–orbit coupling, which is strong on Rh, and can change or remove the moments, and with them the order and any gap."]}, "run_times": {"this_property": ["HSE06 single point with band energies, 2 runs (22 atoms, 108 k-points, bands at 8 k-points, spin-polarised): 1.8 to 2.1 min each on 16 vCPUs (Intel Xeon).", "PBEsol+U single point, 5 runs (22 atoms, 24 k-points, spin-polarised): 8 to 14 s each on 4 vCPUs (Intel Xeon), summing to 49 s.", "PBEsol+U search for the lowest filling of the orbitals (22 atoms, 24 k-points, spin-polarised, light settings): 20 s on 4 vCPUs (Intel Xeon).", "Together these used 67 vCPU-minutes."]}}